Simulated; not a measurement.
{"formula": "Ag2PtCl2F4", "space_group": "C2/m", "property": "relaxed structure and formation energy", "method": {"name": "r²SCAN", "program": "our DFT code", "known_error": "On oxides and halides in our tests, it missed measured formation enthalpies by 0.07 eV per atom and volumes by 1% on average. Its competing phases and elements may have used any of our builds. Put on one zero, their energies agreed within 0.13 meV per atom in nine of ten, but about one magnetic run in fifty ended in another state."}, "notes": ["The values with spin–orbit coupling rest on a further run, with no atom moved. All the others leave it out. In our tests on six compounds, our DFT code and VASP differed by 0.01 eV per atom on average in the coupling's effect on the formation energy.", "The hull is built from a list of measured and predicted phases of these elements, in the same method. Most of those were relaxed by a learned potential and then loosely by DFT, which in a few left the potential's cell as it was.", "In our tests the cohesive energies of 22 transition metals missed by 0.4 eV per atom on average, and a compound carries its elements' errors in proportion.", "The formation energy is relative to fcc Ag, fcc Pt, Cl₂ molecules and F₂ molecules.", "Our list of phases has no other structure of this formula, so none was compared.", "r²SCAN puts Cu's and Ag's filled d levels too high, so such a compound's gap is typically 1 to 2 eV too narrow, and can close."], "structure": {"cell": {"a": 10.84, "b": 5.651, "c": 4.752, "beta": 99.22}, "sites": [["Ag", "4i", 0.3608, 0, 0.3004], ["Pt", "2a", 0, 0, 0], ["Cl", "4i", 0.1875, 0, 0.8269], ["F", "8j", 0.061, 0.2576, 0.2613]], "relaxed_in": "r²SCAN", "before_relaxation": {"source": "a calculated one from the Alexandria database", "space_group": "C2/m", "cell": {"a": 11.334, "b": 5.775, "c": 4.988, "beta": 104.09}, "sites": [["Ag", "4i", 0.37, 0, 0.2775], ["Pt", "2a", 0, 0, 0], ["Cl", "4i", 0.1791, 0, 0.8518], ["F", "8j", 0.0626, 0.255, 0.2654]]}}, "values": {"formation_energy_eV_per_atom": -1.171, "energy_above_hull_meV_per_atom": 22, "cohesive_energy_eV_per_atom": 3.12, "band_gap_eV": 1.38, "gap_is_direct": false, "least_direct_gap_eV": 1.74, "density_g_per_cm3": 6.45, "volume_Å3_per_atom": 15.96, "magnetic_order": "none", "formation_energy_with_spin_orbit_eV_per_atom": -1.182, "band_gap_with_spin_orbit_eV": 1.4, "least_direct_gap_with_spin_orbit_eV": 1.74, "dimensions_of_bonding": 3, "is_polar": false, "nearest_neighbours_Å": {"Pt–F": 1.96, "Pt–Cl": 2.31, "Ag–F": 2.52}, "neighbours": {"Ag": "4 F (2 at 2.52 and 2 at 2.60 Å), 4 Cl (1 at 2.69, 2 at 2.92 and 1 at 3.36 Å) and 1 Ag at 3.30 Å [2 more F at 3.23 Å]", "Pt": "4 F at 1.96 Å and 2 Cl at 2.31 Å [PtF₄Cl₂ octahedron, angles 84 to 96°]", "Cl": "1 Pt at 2.31 Å and 4 Ag (1 at 2.69, 2 at 2.92 and 1 at 3.36 Å)", "F": "1 Pt at 1.96 Å and 2 Ag at 2.52 and 2.60 Å"}, "shortest_distances_of_other_pairs_Å": {"Ag–Pt": 3.6}, "lowest_mixture_of_other_formulas": [{"formula": "Ag2PtF6", "space_group": "P4_2/mnm", "share_of_atoms": 0.667, "formation_energy_eV_per_atom": -1.451, "structure_is_from": "OQMD"}, {"formula": "Ag2PtCl6", "space_group": "R-3", "share_of_atoms": 0.333, "formation_energy_eV_per_atom": -0.676, "structure_is_by_analogy": true}], "energy_above_that_mixture_meV_per_atom": 22}, "notes_on_the_results": {"notes": ["DFT reaches this structure both by itself and after a learned potential has taken the relaxation's first steps. No distortion of lower symmetry was looked for, except any that an order of spins or orbitals brings, so the crystal may be unstable against one.", "Through its 4 Cl and 4 F, Ag shares a face with 1 Ag, edges with 4 Ag and 2 Pt, and corners with 4 Ag and 4 Pt. Through its 2 Cl and 4 F, Pt shares edges with 4 Ag, and corners with 8 Ag.", "No moments survive from a start with parallel spins.", "The band gap is indirect, from a point near k = (0.37, 0.42, 0.27) to a point near k = (0.92, 0, −0.17). The least direct gap lies at a point near k = (1, 0.2, 0). Here k is in the reciprocal axes of the conventional cell."]}, "run_times": {"relaxation_and_ground_state": ["The learned potential PET-MAD, first guess at the structure, which DFT may not use (9 atoms): 14 s on 4 vCPUs (AMD EPYC).", "Our DFT code, r²SCAN single point, 4 runs (9 atoms): from 6 s (48 k-points) to 17 s (300 k-points) on 4 vCPUs (Intel Xeon), summing to 45 s.", "Our DFT code, r²SCAN relaxation, 3 runs (9 atoms): from 7 s (48 k-points, 2 steps) to 20 s (72 k-points, 9 steps) on 4 vCPUs (Intel Xeon), summing to 38 s.", "Our DFT code, r²SCAN single point with band energies, 3 runs (9 atoms, 72 k-points): from 10 s (bands at 46 k-points) to 15 s (bands at 113 k-points) on 4 vCPUs (Intel Xeon), summing to 35 s.", "Our DFT code, r²SCAN+SOC single point with band energies (9 atoms, 48 k-points, bands at 13 k-points): 9 s on 16 vCPUs (Intel Xeon).", "Together these used 11 vCPU-minutes."]}}